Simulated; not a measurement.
{"formula": "SrCaCuSi3", "space_group": "Fmmm", "property": "orbital make-up of the electronic states", "method": {"name": "r²SCAN, with Löwdin's projections of the states", "program": "our DFT code", "known_error": "In our tests on 61 crystals, our DFT code and VASP agreed within 0.05 eV on a centre and 1 point on a share nine times in ten, but another choice of orbitals often changes a share by 10 to 60% of itself, and typically moves a centre by 0.1 eV, or by 0.3 for an early metal's d and 0.7 for a metal's p."}, "notes": ["Our DFT code projects the states on free atoms' orbitals, made orthogonal by Löwdin's method, and our own script averages over energy, so counts and shares are approximate.", "A shell's centre is the mean energy of the middle 80% of its filled states, over all its element's atoms, and its marks are the means around their 10% and 90% points. Its count includes its share of the bonds, so a formally empty shell has one too.", "Energies are from the Fermi level, and states are counted down to −12 eV, or −17 for Si 3p. A shell may have gaps between its marks, so its centre is a mean and needn't be a level. Weight in a distant band can pull a mark far out, and the centre too.", "Densities of states are of both spins, and are converged to about 5%, except beside narrow peaks and in dips. Those at the Fermi level are averaged over about 0.1 eV, so beside a steep edge they take in its tail.", "The rest of the states lies in shells that aren't named, such as most elements' outer s, or in no orbital, as between the atoms. Most metals' empty p shells aren't projected on, so their neighbours' counts and shares take in part of that weight.", "The empty d shells of Sr and Ca are projected on for the shares, and not for the counts.", "The d shells of Sr and Ca are wide enough to take in part of the neighbours' states, so their weight at the Fermi level can be too high."], "structure": {"cell": {"a": 8.13, "b": 9.037, "c": 14.002}, "sites": [["Sr", "8h", 0, 0.2467, 0], ["Ca", "8f", 0.25, 0.25, 0.25], ["Cu", "8i", 0, 0, 0.3329], ["Si", "8i", 0, 0, 0.17], ["Si", "16n", 0.2474, 0, 0.4147]], "relaxed_in": "r²SCAN", "starting_structure": "a calculated one from the Open Quantum Materials Database"}, "values": {"filled_shells": {"Cu 3d": {"electrons_per_atom": 9.8, "centre_eV": -3.47, "lower_mark_eV": -4.2, "upper_mark_eV": -2.5}, "Si 3p": {"electrons_per_atom": 3.5, "centre_eV": -2.83, "lower_mark_eV": -6.6, "upper_mark_eV": -0.8}}, "states_at_the_fermi_level_per_eV_per_atom": 0.14, "mean_states_per_eV_per_atom_in_ranges_from_the_fermi_level": {"−1.5 to 0 eV": 0.39, "−0.3 to 0 eV": 0.24, "0 to 0.3 eV": 0.12, "0 to 1.5 eV": 0.28}, "shares_at_the_fermi_level_percent": {"Si 3p": 50, "Ca 3d": 19, "Sr 4d": 17, "Cu 3d": 4, "the rest": 10}, "states_at_the_fermi_level_per_eV_per_atom_of_its_element": {"Sr 4d": 0.14, "Ca 3d": 0.16, "Cu 3d": 0.036, "Si 3p": 0.14}}, "ground_state": {"method": "r²SCAN", "program": "our DFT code", "energy_above_hull_meV_per_atom": 4, "magnetic_order": "none"}, "notes_on_the_results": {"notes": ["Within 1.5 eV of the Fermi level the density of states, per eV and atom and averaged over about 0.1 eV, is highest (0.57) at −1.00 eV. It stays above half of that from −2.88 to −0.23 eV, which reaches beyond those 1.5 eV. Within 1.5 eV of the Fermi level it is lowest (0.11) at +0.10 eV."]}, "run_times": {"this_property": ["Our DFT code, r²SCAN single point with density of states, 2 runs (12 atoms, 7×7×7 k-mesh, 12×12×12 k-mesh for the density of states): 36 to 45 s each on 16 vCPUs (AMD EPYC).", "Of these, the runs added for the analysis of the shells (methods run: r²SCAN) used 9.6 vCPU-minutes.", "Of these, the runs added for the analysis of the Fermi level (methods run: r²SCAN) used 12 vCPU-minutes.", "A calculation may also rest on runs that weren't added for it."]}}